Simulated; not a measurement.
{"property": "capture of carriers at a defect's level", "host": "wurtzite AlN", "formula": "AlN", "space_group": "P6_3mc", "defect": "a vacancy of N next to an interstitial H", "symbol": "v_N–H_i", "level": "(+2/+1)", "series": ["Capture at the levels of v_N–H_i in wurtzite AlN", "Capture at the (+2/+1) level of v_N in wurtzite AlN, alone and with a neighbouring defect", "Capture at the (+2/+1) level of H_i in wurtzite AlN, alone and with a neighbouring defect"], "method": "Every value is calculated by DFT, and not measured, in our plane-wave PAW DFT code. Each is under its method's name: the screened hybrid HSE06; DD-r²SCAN, which is r²SCAN with a share of 1/ε∞ = 0.236 of unscreened exact exchange; the middle-range hybrid HISS; or plain r²SCAN, whose gap is too narrow. The cell has 160 sites, on r²SCAN's lattice, with one mean-value k-point and smooth cutoffs centred on 480 eV (HSE06 and HISS) and 510 eV (DD-r²SCAN and r²SCAN). Each charge's start came from a search of many sites, shapes and spins in r²SCAN and HSE06, on an earlier build. HSE06 relaxed those starts. To find two states that a downhill path joins, one charge's structure is then given the other charge and relaxed. Each method relaxed both states at those spins, and followed each along the line through the minima, with closed shells kept unpolarised. Lower electronic states were searched for at both minima's structures, and not at the other points. The points take a looser SCF tolerance than the default, which moved a test's energy by under 0.2 meV. Where the carrier leaves its orbital on the defect, the difference of the two curves is extended as a straight line. Levels have Kumagai and Oba's correction (Phys. Rev. B 89, 195205), and count from that method's own band edges. The ions beyond the cell are added, as a second vibration that a point charge displaces, to the relaxation energies, Huang–Rhys factors, light, barriers and cross-sections. Cross-sections follow Alkauskas, Yan and Van de Walle (Phys. Rev. B 90, 075202), on each method's anharmonic curves. All take HSE06's electron–phonon coupling with the bands within 26 meV of the edge, uncorrected for the cell's charge, and a point charge's Sommerfeld factor at HSE06's harmonic mean mass. That analysis is by our own code. There is no spin–orbit coupling, dispersion term, vibrational entropy or narrowing of the gap by vibrations.", "lab_check": {"result": "This kind missed most of the marks that were set before it was compared with measurements. Only its levels passed. The figures are HSE06's, mostly for Si, Ge and GaN, and no gate oxide or silicon nitride was checked.", "levels": "Passed in HSE06 and DD-r²SCAN, and missed in the other two. 55 of 57 were found, and missed by 0.13 eV on average (10% of the gap), and by up to 0.67. DD-r²SCAN's missed by 0.13, HISS's by 0.18 and r²SCAN's by 0.28. Differences within a host missed by 0.14 eV, which is 90% of their mean size, though those over 0.2 eV had the right sign in 93% of pairs. The only three in oxides (Ga₂O₃ and ZnO) were all about 0.4 eV too shallow (34 to 71% of their depth). HSE06's gaps of GaN and AlN are 8% too narrow, and the other hybrids' 5 to 16% too wide. Oxides' gaps may be further off.", "relaxation_energies": "Missed. 20 were too large by 0.17 eV on average (53% of the measured mean), as an offset and not a factor, and the other hybrids' were larger still. In GaN about 0.07 eV of that comes from how the measured ones are defined. Changes within a host were good to 28%, and those over 0.1 eV had the right sign in 96% of pairs. Ten phonon energies were 37% too low, largely as they leave out the ions beyond the cell.", "light": "Missed. All 16 energies were too low, by 0.45 eV on average (17%; DD-r²SCAN's missed by 12% and HISS's by 11%) and by up to 1.3 in ZnO, though changes over 0.2 eV within a host all had the right sign. Ten widths in GaN were within 11% on average, but their order was unreliable.", "cross_sections": "Missed badly. 30 of 44 got a value. The 16 that release under three times their relaxation energy were off by a median factor of 10, and by up to 10⁵. The other 14 were off by a median factor of about 6,000, and by up to 10¹⁰ or more, nearly all too low, as were all 7 at attractive centres.", "barriers": "Missed. The cross-sections' own had a value for only 11, which missed by 0.02 eV on average, or as much as their size. Of the 16 classical barriers on the curves, 8 were under 0.1 eV, and the rest were 0.12 to 2.3 eV. So a high barrier or a small cross-section here doesn't show that the real capture is slow."}, "known_error": "A random sample, of 69 levels of 25 defects, was repeated in HSE06 in a cell about twice as large, at one k-point. In gaps over 2 eV the levels moved by 0.3% of the gap on average, the relaxation energies by 1.5% of their mean and the barriers by 5% of theirs. In narrower gaps those were 1.3%, 7% and 27%, the last mostly in a few cases. Cross-sections typically moved under twofold, but at worst by over 10⁵ (in Ge). By the later, fuller set of those repeats, about one in nine distances between the minima, and one in seven Huang–Rhys factors, moved by 10% or more. Searching 26 crossings in all coordinates changed their barriers by about 20% of their mean, and lowered 5 by over 0.1 eV. In a small cell, VASP's HSE06 repeated 172 sums of the two relaxation energies to 0.3% of their mean in the wider gaps, and to 0.5% in the narrower. In one more it ended in another electronic state, and was 55% higher. A barrier that rests on an extended curve is rough. Searching 61 defects again, with three times the random moves, found a lower state at 7 of their 183 stable charges (4%).", "definitions": "Q is the mass-weighted distance along the straight line from the higher charge's minimum (x = 0) to the lower's (x = 1). A charge's relaxation energy is its energy at the other's structure above its own minimum. Its phonon energy is from the cell's curvature along Q about that minimum, and its Huang–Rhys factor counts the phonons in its relaxation. A barrier on the curves is the least classical energy at which the two states meet, with the carrier at its band's edge. Tunnelling or a crossing off the line can make a real activation energy far lower, and a repulsive centre's field adds to it. Marcus's is (released − λ)²/4λ, for the mean relaxation energy λ, where the two are within twofold. A capture is inverted if it releases more than the final charge's relaxation energy. Light's energies are vertical ones, between the level and that band's edge. They're given where they lie in the gap and both charges keep the carrier on the defect, and don't show that it glows. A width is at half height, for a Gaussian. It takes one vibration along the line for all those in the cell, and so is narrower than they would give wherever soft and stiff ones both take part. A cross-section is for direct capture by many phonons alone, into one final structure, and is the coefficient over √(3kT/m), with the density-of-states mass. It leaves out capture through excited or hydrogen-like states, other vibrations, Auger capture and light, so a real one can be far larger. The carrier is taken to be in its band, though many oxides trap holes by themselves. A host's atom between the sites, with an empty site beside it, has sometimes just swung aside by about 1 Å, with its bonds whole. A small v is a vacancy.", "notes_with_values_in_HSE06_unless_they_name_another_method": ["Some of these results are doubtful; see the notes after them."], "band_gap_eV": {"HSE06": 5.59, "DD-r²SCAN": 6.65, "HISS": 6.62, "r²SCAN": 4.91}, "level_above_valence_band_eV": {"HSE06": 3.46, "DD-r²SCAN": 3.96, "HISS": 4.03, "r²SCAN": 2.82}, "distance_between_the_minima_u½Å": {"HSE06": 2.7, "DD-r²SCAN": 2.8, "HISS": 2.78, "r²SCAN": 2.74}, "longest_move_of_an_atom_Å": {"HSE06": 0.76, "DD-r²SCAN": 0.78, "HISS": 0.79, "r²SCAN": 0.77}, "part_of_each_relaxation_energy_from_ions_beyond_the_cell_eV": 0.2, "states": [{"charge": 2, "net_spin_μB": 0, "structure_in_HSE06": "One H lies on a 4-fold site of N, with 3 Al at 2.02 Å.", "relaxation_energy_eV": {"HSE06": 1.62, "DD-r²SCAN": 1.73, "HISS": 1.78, "r²SCAN": 1.6}, "phonon_energy_meV": {"HSE06": 43, "DD-r²SCAN": 44, "HISS": 44, "r²SCAN": 43}, "Huang_Rhys_factor": {"HSE06": 35.0, "DD-r²SCAN": 37.0, "HISS": 37.0, "r²SCAN": 34.0}}, {"charge": 1, "net_spin_μB": 1, "structure_in_HSE06": "One H lies between the sites, with 2 Al at 1.76 to 1.79 Å. A 4-fold site of N is empty, 0.63 Å from the H.", "relaxation_energy_eV": {"HSE06": 1.3, "DD-r²SCAN": 1.39, "HISS": 1.41, "r²SCAN": 1.32}, "phonon_energy_meV": {"HSE06": 57, "DD-r²SCAN": 58, "HISS": 58, "r²SCAN": 57}, "Huang_Rhys_factor": {"HSE06": 21.0, "DD-r²SCAN": 23.0, "HISS": 23.0, "r²SCAN": 21.0}}], "electron_capture": {"reaction": "v_N–H_i(+2) + e⁻ → v_N–H_i(+1)", "centre": "attractive", "energy_released_eV": {"HSE06": 2.14, "DD-r²SCAN": 2.69, "HISS": 2.59, "r²SCAN": 2.08}, "barrier_rests_on_an_extended_curve_in": "HSE06, DD-r²SCAN, HISS and r²SCAN", "barrier_on_the_curves_eV": {"HSE06": "0.3 to 0.4, by where the extension begins", "DD-r²SCAN": "0.7 to 1.0, by where the extension begins", "HISS": "0.5 to 0.9, by where the extension begins", "r²SCAN": "0.2 to 0.4, by where the extension begins"}, "Marcus's_barrier_eV": {"HSE06": 0.08, "DD-r²SCAN": 0.2, "HISS": 0.16, "r²SCAN": 0.07}, "emitted_light_eV": {"HSE06": 0.83, "DD-r²SCAN": 1.3, "HISS": 1.18, "r²SCAN": 0.77}, "its_width_at_0_K_eV": {"HSE06": 0.42, "DD-r²SCAN": 0.42, "HISS": 0.43, "r²SCAN": 0.42}, "absorbed_light_that_frees_the_carrier_eV": {"HSE06": 3.76, "DD-r²SCAN": 4.43, "HISS": 4.37, "r²SCAN": 3.68}, "no_cross_section": "The curves give none."}, "hole_capture": {"reaction": "v_N–H_i(+1) + h⁺ → v_N–H_i(+2)", "centre": "repulsive", "energy_released_eV": {"HSE06": 3.46, "DD-r²SCAN": 3.96, "HISS": 4.03, "r²SCAN": 2.82}, "Marcus's_barrier_eV": {"HSE06": 0.68, "DD-r²SCAN": 0.92, "HISS": 0.93, "r²SCAN": 0.32}, "emitted_light_eV": {"HSE06": 1.83, "DD-r²SCAN": 2.22, "HISS": 2.25, "r²SCAN": 1.22}, "its_width_at_0_K_eV": {"HSE06": 0.61, "DD-r²SCAN": 0.62, "HISS": 0.64, "r²SCAN": 0.59}, "absorbed_light_that_frees_the_carrier_eV": {"HSE06": 4.76, "DD-r²SCAN": 5.35, "HISS": 5.44, "r²SCAN": 4.14}, "direct_multiphonon_cross_section_at_300_K_cm²": {"HSE06": "under 1e-24", "DD-r²SCAN": "under 1e-24", "HISS": "under 1e-24", "r²SCAN": 9.6e-23}, "in_HSE06": {"coupling_eV_per_u½Å": 0.004, "coupling_taken_at": "v_N–H_i(+2)", "Sommerfeld_factor_at_300_K": 0.0011}}, "agreement_between_methods": {"the_level_lies": {"in the gap's upper half": "HSE06, DD-r²SCAN, HISS and r²SCAN"}, "the_electron's_capture_is": {"inverted": "HSE06, DD-r²SCAN, HISS and r²SCAN"}, "the_hole's_capture_is": {"inverted": "HSE06, DD-r²SCAN, HISS and r²SCAN"}, "range_of_λ_among_the_hybrids_as_percent_of_its_mean": 8}, "atoms_in_HSE06": {"orbital_that_takes_the_carrier": "By Löwdin's projections at x = 0.43 and one k-point, which can make like atoms differ, it has 22% on Al3 (mostly p), 21% on Al1 (mostly p) and 12% on Al2 (mostly p), and 4% on the half of the atoms that is furthest from the defect.", "bonds_and_near_distances_that_change_most_Å_from_+2_to_+1": ["Al4–H1 2.707 → 1.787", "Al4–N5 2.319 → 2.811", "Al4–Al2 3.737 → 3.297", "Al4–Al1 3.737 → 3.416", "Al4–Al3 3.739 → 3.422", "Al2–H1 2.019 → 1.764", "Al1–Al3 3.40 → 3.17", "N5–Al5 2.001 → 1.922", "N4–Al3 1.834 → 1.888", "N3–Al1 1.834 → 1.888"], "shortest_distances_between_a_vacancy's_neighbours_Å": ["Al–Al 3.40 → 3.17 (3.11 in the perfect crystal)", "Al–Al 3.40 → 3.36 (3.11 in the perfect crystal)", "Al–Al 3.40 → 3.37 (3.11 in the perfect crystal)", "Al–Al 3.74 → 3.30 (3.07 in the perfect crystal)", "Al–Al 3.74 → 3.42 (3.07 in the perfect crystal)", "Al–Al 3.74 → 3.42 (3.07 in the perfect crystal)"], "columns": "atom | place at x = 0, in Å from the defect's middle | move to x = 1, in Å | moments at x = 0 and 1, in μB | Bader charges likewise", "nearest_atoms": ["H1 | 0.00 0.00 0.09 | 0.01 -0.48 -0.59 | 0.00 0.08 | -0.86 -0.90", "Al1 | 1.70 0.98 0.56 | -0.12 0.03 0.02 | 0.00 0.21 | 2.44 2.12", "Al2 | 0.00 -1.96 0.56 | 0.00 0.01 -0.09 | 0.00 0.05 | 2.44 2.44", "Al3 | -1.70 0.98 0.56 | 0.12 0.03 0.02 | 0.00 0.22 | 2.44 2.11", "Al4 | 0.00 0.00 -2.62 | 0.00 -0.08 0.38 | 0.00 0.05 | 2.46 2.45", "N1 | 1.54 0.89 2.40 | 0.03 0.02 0.05 | 0.00 0.05 | -2.47 -2.50", "N2 | -1.55 0.89 2.40 | -0.03 0.02 0.05 | 0.00 0.05 | -2.47 -2.50", "N3 | 3.09 -0.01 -0.10 | -0.05 0.02 0.02 | 0.00 0.00 | -2.48 -2.47", "N4 | -3.10 -0.01 -0.10 | 0.05 0.02 0.02 | 0.00 0.00 | -2.48 -2.47", "N5 | 0.00 0.00 -4.94 | 0.00 -0.01 -0.11 | 0.00 0.00 | -2.50 -2.48", "Al5 | 0.00 0.00 -6.94 | 0.00 0.00 -0.03 | 0.00 0.00 | 2.48 2.48"]}, "curves_in_HSE06": {"columns": "x | Q in u½Å | the cell's energy in eV above its own minimum, of v_N–H_i(+2) | of v_N–H_i(+1). Brackets mark a point that the curve leaves out, as one charge's electrons are changing their state there or before it, and a dash one that wasn't obtained.", "points": ["-1.12 | -3.03 | 2.654 | –", "-0.86 | -2.33 | 1.435 | –", "-0.59 | -1.59 | 0.624 | –", "-0.30 | -0.81 | 0.154 | (1.477)", "0.00 | 0.00 | 0.000 | 1.104", "0.14 | 0.39 | 0.032 | 0.935", "0.29 | 0.77 | 0.124 | 0.755", "0.43 | 1.16 | 0.272 | 0.556", "0.57 | 1.54 | 0.474 | 0.356", "0.71 | 1.93 | 0.728 | 0.179", "0.86 | 2.32 | 1.041 | 0.051", "1.00 | 2.70 | 1.425 | 0.000", "1.25 | 3.37 | 2.329 | 0.206", "1.41 | 3.80 | 3.168 | 0.641", "1.57 | 4.25 | 4.322 | 1.433", "1.74 | 4.70 | 5.797 | 2.613"]}, "host_crystal": {"primitive_cell_Å": ["3.1071 0.0000 0.0000", "-1.5536 2.6908 0.0000", "0.0000 0.0000 4.9789"], "supercell_matrix": [[-4, 0, 0], [1, -2, 2], [2, 5, 0]], "nearest_image_Å": 12.4, "means_over_directions_in_r²SCAN": {"optical_permittivity": 4.24, "static_permittivity": 8.23, "mean_longitudinal_optical_phonon_meV": 113}, "masses_of_one_band_and_valley_in_HSE06": {"electron": {"density_of_states": 0.3, "harmonic_mean": 0.3}, "hole": {"density_of_states": 1.6, "harmonic_mean": 0.64}}}, "notes_on_the_results": {"notes_with_values_in_HSE06_unless_they_name_another_method": ["v_N–H_i(+1) is never the lowest charge (a negative U), by at least 0.27 eV: +2 and 0 are equal at 3.18 eV from the valence band's edge.", "In HSE06, DD-r²SCAN, HISS and r²SCAN an atom moves by over 0.6 Å, so one straight vibration describes the change only roughly."]}, "run_times": ["HSE06 relaxation and search for lower electronic states in our DFT code, 3 runs (160 atoms): 19 to 27 s each on one H100.", "HSE06 in our DFT code: both charges' relaxations, the points of both curves, and the searches for lower electronic states (160 atoms): 136 s on one H100.", "HSE06 relaxation of the perfect supercell, and band edges in the primitive cell, in our DFT code (160 atoms): 16 s on one H200.", "HSE06 electron–phonon couplings with the band edges in our DFT code (160 atoms): 93 s on one H100.", "DD-r²SCAN in our DFT code: both charges' relaxations, the points of both curves, and the searches for lower electronic states (160 atoms): 158 s on one H100.", "DD-r²SCAN relaxation of the perfect supercell, and band edges in the primitive cell, in our DFT code (160 atoms): 17 s on one H200.", "HISS in our DFT code: both charges' relaxations, the points of both curves, and the searches for lower electronic states (160 atoms): 268 s on one H100.", "HISS relaxation of the perfect supercell, and band edges in the primitive cell, in our DFT code (160 atoms): 34 s on one H200.", "r²SCAN in our DFT code: both charges' relaxations, the points of both curves, and the searches for lower electronic states (160 atoms): 614 s on 32 vCPUs (AMD EPYC 9755).", "r²SCAN relaxation of the perfect supercell, and band edges in the primitive cell, in our DFT code (160 atoms): 12 s on one H200."]}